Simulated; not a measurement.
{"formula": "Sc4HfIn5", "space_group": "P4/mmm", "property": "orbital make-up of the electronic states", "method": {"name": "r²SCAN, with Löwdin's projections of the states", "program": "our DFT code", "known_error": "In our tests on 61 crystals, our DFT code and VASP agreed within 0.05 eV on a centre and 1 point on a share nine times in ten, but another choice of orbitals often changes a share by 10 to 60% of itself, and typically moves a centre by 0.1 eV, or by 0.3 for an early metal's d and 0.7 for a metal's p."}, "notes": ["Our DFT code projects the states on free atoms' orbitals, made orthogonal by Löwdin's method, and our own script averages over energy, so counts and shares are approximate.", "A shell's centre is the mean energy of the middle 80% of its filled states, over all its element's atoms, and its marks are the means around their 10% and 90% points. Its count includes its share of the bonds, so a formally empty shell has one too.", "Energies are from the Fermi level, and states are counted down to −17 eV. A shell may have gaps between its marks, so its centre is a mean and needn't be a level. Weight in a distant band can pull a mark far out, and the centre too.", "Densities of states are of both spins, and are converged to about 5%, except beside narrow peaks and in dips. Those at the Fermi level are averaged over about 0.1 eV, so beside a steep edge they take in its tail.", "The rest of the states lies in shells that aren't named, such as most elements' outer s, or in no orbital, as between the atoms. Most metals' empty p shells aren't projected on, so their neighbours' counts and shares take in part of that weight.", "The d shell of Sc is wide enough to take in part of the neighbours' states, so its weight in the filled states and at the Fermi level can be too high.", "These states are calculated without spin–orbit coupling, which would split Hf 5d and In 5p.", "The remaining notes are on the crystal's structure and ground state.", "r²SCAN can give a metal moments that are too large, or that the real one lacks, and can choose the wrong order."], "caution": "The crystal's structure or ground state is in some doubt; see the notes after the results.", "structure": {"cell": {"a": 3.167, "c": 21.963}, "sites": [["Sc", "2g", 0, 0, 0.1988], ["Sc", "2g", 0, 0, 0.3997], ["Hf", "1a", 0, 0, 0], ["In", "1d", 0.5, 0.5, 0.5], ["In", "2h", 0.5, 0.5, 0.0991], ["In", "2h", 0.5, 0.5, 0.2996]], "relaxed_in": "r²SCAN", "starting_structure": "a calculated one from the Alexandria database"}, "values": {"filled_shells": {"Sc 3d": {"electrons_per_atom": 1.9, "centre_eV": -1.42, "lower_mark_eV": -4.6, "upper_mark_eV": -0.2}, "Hf 5d": {"electrons_per_atom": 3.1, "centre_eV": -1.78, "lower_mark_eV": -5.3, "upper_mark_eV": -0.3}, "In 5s": {"electrons_per_atom": 1.1, "centre_eV": -6.01, "lower_mark_eV": -8.2, "upper_mark_eV": -2.8}, "In 5p": {"electrons_per_atom": 2.4, "centre_eV": -2.68, "lower_mark_eV": -6.5, "upper_mark_eV": -0.8}}, "states_at_the_fermi_level_per_eV_per_atom": 0.5, "mean_states_per_eV_per_atom_in_ranges_from_the_fermi_level": {"−1.5 to 0 eV": 0.66, "−0.3 to 0 eV": 0.55, "0 to 0.3 eV": 0.5, "0 to 1.5 eV": 0.66}, "shares_at_the_fermi_level_percent": {"Sc 3d": 60, "Hf 5d": 17, "In 5p": 15, "In 5s": 2, "the rest": 6}, "states_at_the_fermi_level_per_eV_per_atom_of_its_element": {"Sc 3d": 0.76, "Hf 5d": 0.84, "In 5s": 0.019, "In 5p": 0.15}}, "ground_state": {"method": "r²SCAN", "program": "our DFT code", "energy_above_hull_meV_per_atom": 1, "magnetic_order": "antiferromagnetic", "kind_of_order_is_decided_in_this_method": false}, "notes_on_the_results": {"notes": ["Within 1.5 eV of the Fermi level the density of states, per eV and atom and averaged over about 0.1 eV, is highest (0.96) at +0.90 eV. Within 1.5 eV of the Fermi level it is lowest (0.46) at +0.60 eV.", "The remaining notes are on the crystal's structure and ground state.", "The magnetic order is undecided, since the lowest states are too close to rank with confidence."]}, "run_times": {"this_property": ["Our DFT code, r²SCAN single point with density of states (10 atoms, 363 k-points, 1,323-point k-mesh for the density of states, spin-polarised): 85 s on 16 vCPUs (AMD EPYC)."]}}